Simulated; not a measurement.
{"formula": "BaIrBi2", "space_group": "Cmcm", "property": "Mössbauer parameters", "of": {"nucleus": "193Ir"}, "method": {"name": "r²SCAN+rVV10", "program": "dft", "known_error": "These runs use's own PAW data, which differ from the ground state's."}, "notes": ["Spin–orbit coupling is left out, which can move the gradients at and beside Ir and Bi. In our tests it moved some heavy elements' by next to nothing, and Bi's in Bi₂Se₃ by over half.", "Where the asymmetry is near 1, the signs and Vzz's axis say little."], "values": {"sites": {"Ir": {"isomer_shift_mm_per_s": -0.38, "quadrupole_splitting_mm_per_s": -0.5, "Vzz_1e21_V_per_m2": -2.89, "asymmetry": 0.83, "Vzz_axis": "along b (towards a neighbouring Bi)"}}}, "structure": {"cell": {"a": 4.971, "b": 19.22, "c": 4.973}, "sites": [["Ba", "4c", 0, 0.1098, 0.25], ["Ir", "4c", 0, 0.3122, 0.25], ["Bi", "4c", 0, 0.4503, 0.25], ["Bi", "4c", 0, 0.7502, 0.25]], "relaxed_in": "r²SCAN+rVV10", "starting_structure": "a calculated one from the Alexandria database"}, "ground_state": {"method": "r²SCAN+rVV10", "program": "dft", "energy_above_hull_meV_per_atom": 93, "magnetic_order": "none"}, "notes_on_the_results": {"notes": ["The parameters are for atoms at rest. Velocities are for the γ ray of 73 keV. The splitting has the sign of eQVzz, for the ground level's tabulated quadrupole moment Q of +751 mb (Stone, IAEA, INDC(NDS)-0833, 2021).", "At Ir, a coarser mesh of k-points changes the quadrupole splitting by 0.04 mm/s.", "By Löwdin's projections in the DFT code, Ir's d orbitals hold 8.26 electrons, and dxy + dx²−y² − (dxz + dyz)/2 − dz² is −0.10, with z along the axis of Vzz. These counts move charge from anions to cations, so they compare only between sites with like neighbours, and to about 0.03 electron. A positive imbalance makes Vzz more positive, but uneven p orbitals, which aren't counted, often outweigh it.", "The isomer shift is against Ir metal, from the density at the nucleus by a straight line that is fitted to the measured shifts of 7 sites. So few sites make the known error itself unsure, and five of them are complex ions, which we calculated in salts of our own choice."]}, "run_times": {"this_property": ["r²SCAN+rVV10 single point with electric field gradients (8 atoms, 1,944 k-points): 3.5 min on 4 vCPUs (Intel Xeon).", "r²SCAN+rVV10 single point with electric field gradients on a coarser k-mesh as a check (8 atoms, 800 k-points): 67 s on 4 vCPUs (Intel Xeon).", "r²SCAN+rVV10 single point (8 atoms, 384 k-points): 14 s on 16 vCPUs (AMD EPYC).", "Together these used 22 vCPU-minutes."]}}